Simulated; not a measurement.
{"formula": "Ta4AuC2S", "space_group": "P-6m2", "property": "Bader charges", "method": {"name": "r²SCAN, with Bader's analysis of the density", "program": "our DFT code", "known_error": "In our tests on over 100 crystals, our DFT code's and VASP's mean charges of an element differed by 0.01 e in the median, and by about 0.3 e at most, in perchlorates, where our DFT code's match a calculation with all the electrons."}, "notes": ["A Bader charge is not an oxidation state: in a salt it's usually smaller, and in an alloy it also counts how the atoms share the space.", "Our own script averages the atoms' charges, and gives any maximum of the density on a bond between two like atoms of a non-metal or metalloid to those atoms.", "Electrons between the atoms, as in an electride, count as an atom's unless the density has a maximum there.", "The values leave out spin–orbit coupling."], "structure": {"cell": {"a": 3.247, "c": 12.411}, "sites": [["Ta", "2g", 0, 0, 0.3578], ["Ta", "2h", "1/3", "2/3", 0.1765], ["Au", "1a", 0, 0, 0], ["C", "2i", "2/3", "1/3", 0.264], ["S", "1d", "1/3", "2/3", 0.5]], "relaxed_in": "r²SCAN", "starting_structure": "a calculated one from the Open Quantum Materials Database"}, "values": {"mean_charges_e": {"Ta": 1.66, "Au": -1.18, "C": -2.05, "S": -1.34}, "mean_basin_volumes_Å3": {"Ta": 12.4, "Au": 23.2, "C": 11.3, "S": 17.9}}, "ground_state": {"method": "r²SCAN", "program": "our DFT code", "energy_above_hull_meV_per_atom": 70, "magnetic_order": "none"}, "run_times": {"this_property": ["Our DFT code, r²SCAN single point with Bader charges (8 atoms, 900 k-points): 32 s on 4 vCPUs (Intel Xeon)."]}}